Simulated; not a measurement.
{"formula": "K2PuO4", "space_group": "I4/mmm", "property": "magnetic ground state among collinear orders", "method": {"name": "r²SCAN+U (U = 1 eV on Pu)", "program": "dft", "known_error": "Our tests don't give its error for the magnetic order of a compound of Np or Pu, and it can choose the wrong order, or give one to a crystal that really has none."}, "notes": ["The moments are spins alone, and a site's is that within a sphere whose radius is about 0.4 of its atom's shortest bond.", "A label such as O2 counts that element's sites, in the structure's order.", "The values with spin–orbit coupling rest on a further run, with no atom moved and the spins started along c. All the others leave it out. A small change in an actinide's spin doesn't show that the coupling matters little.", "The moments on plutonium are the spins alone, without the orbital moment, which opposes the spin and is usually as large or larger. The real moments on plutonium, and their order, may be quite different, or they may vanish."], "caution": "Some of these results are doubtful; see the notes after them.", "values": {"magnetic_order": "antiferromagnetic", "kind_of_order_is_decided_in_this_method": true, "net_moment_μB_per_formula_unit": 0.0, "site_moments_μB": {"Pu": [1.86, -1.86], "O2": [0.11, -0.11]}, "with_spin_orbit": {"sizes_of_spin_moments_μB": {"Pu": 1.69}}, "without_it_on_the_same_k_points": {"sizes_of_spin_moments_μB": {"Pu": 1.86}}, "list_of_orders": [{"order": "the ground state's order (spins opposed in all of the Pu–Pu pairs at 4.34 Å, all at 7.15 Å and none at 7.16 Å)", "energy_meV_per_magnetic_atom": -16.5}, {"order": "spins opposed in all of the Pu–Pu pairs at 4.34 Å, none at 7.15 Å and all at 7.16 Å", "energy_meV_per_magnetic_atom": -16.5}, {"order": "spins opposed in half of the Pu–Pu pairs at 4.34 Å, half at 7.15 Å and none at 7.16 Å", "energy_meV_per_magnetic_atom": -8.4}, {"order": "spins opposed in half of the Pu–Pu pairs at 4.34 Å, none at 7.15 Å and half at 7.16 Å", "energy_meV_per_magnetic_atom": -8.1}, {"order": "parallel spins", "energy_meV_per_magnetic_atom": 0}]}, "structure": {"cell": {"a": 4.334, "c": 12.961}, "sites": [["K", "4e", 0, 0, 0.3539], ["Pu", "2a", 0, 0, 0], ["O", "4c", 0, 0.5, 0], ["O", "4e", 0, 0, 0.1449]], "relaxed_in": "r²SCAN+U (U = 1 eV on Pu)", "starting_structure": "a calculated one from the Materials Project"}, "ground_state": {"method": "r²SCAN+U", "program": "dft", "energy_above_hull_meV_per_atom": 0}, "notes_on_the_results": {"notes": ["By their coarse meshes of k-points, the list's energies can be several meV off.", "Spins are opposed in all of the Pu–Pu pairs at 4.33 Å and in none at 6.13 Å. The spins form alternating (110) layers, 3.1 Å apart. The pairs that O bridges at over 140° are Pu–O–Pu at 4.33 Å (180°), all opposed.", "This is the lowest state found from eight collinear starts. The list's distances and energies, per Pu, are from rougher runs with fewer k-points, on the structure relaxed from parallel spins. With the two compared states relaxed and with the full k-points, this state lies 16.6 meV per Pu below parallel spins. The list leaves out further states, from −8.1 up.", "An order of the f orbitals strains the crystal by up to 0.3% and shifts atoms by up to 0.04 Å, which is averaged out in the structure that is given.", "The electrons with a U may settle in several states, and this is the lowest that a search found in this cell. The orbitals with a U have less symmetry than the starting structure, and the atoms were free to follow. A run that starts from free atoms' orbitals, with high parallel spins, ends instead in a metal. That lies 7 meV per atom above the lowest state that a search of the orbitals finds, with both on a starting guess that a learned potential had relaxed and DFT hadn't."]}}